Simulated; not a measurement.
{"formula": "Sc2HfPt3", "space_group": "Immm", "property": "optical response and colour of a metal", "method": {"name": "r²SCAN", "program": "dft", "known_error": "In our tests on 21 metals, its reflectance near 633 nm missed the measured one by 4 percentage points in the median, but by 19 to 28 in copper, TiN and AuAl₂, and in an earlier test by 38 in VN."}, "notes": ["The spectrum is that of independent particles, without local fields or spin–orbit coupling. The free electrons' damping isn't calculated, but taken as 0.1 eV. The transitions between bands are smeared by 0.1 eV, and their lifetimes, which would smooth peaks and dips, are left out.", "A reflectance is a flat surface's at normal incidence, and the colour is that of its mirror reflection in daylight. They and ε are means over polarisations. The film is free-standing and has that mean ε, and the sunlight is AM1.5G. The sphere is far smaller than the wavelength, and a value for a range is a mean over photon energy.", "The lowest plasmon is taken as the first energy at which ε₁ rises through zero with an ε₂ under 2, or under 5 if that zero is sharp. The strongest peak of energy loss can lie far higher. Over 8 eV ε₁ often grazes zero, so the plasmon can be many eV wide, and another zero could have counted. Its energy hasn't been tested against measurement."], "values": {"unscreened_plasma_energy_of_free_electrons_eV": 3.94, "least_unscreened_plasma_energy_over_polarisations_eV": 2.33, "polarisation_of_plasmon_and_onset": "along a", "lowest_plasmon_eV": 12.44, "interband_onset_eV": null, "reflectance_percent": {"450 nm": 46, "550 nm": 52, "633 nm": 55, "650 nm": 56}, "permittivity_at_633_nm": {"ε1": 1.1, "ε2": 20}, "interband_ε2": {"0.5 eV": 45, "0.75 eV": 36, "1 eV": 31, "1.25 eV": 22, "1.5 eV": 22, "2 eV": 20, "3 eV": 9.2, "5 eV": 13}, "colour_CIELAB": {"L*": 78, "a*": -1, "b*": 6, "C*": 7}, "sunlight_absorbed_by_an_opaque_piece_percent": 44, "daylight_through_a_10_nm_film_percent": 25, "width_of_hyperbolic_range_eV": 0.0, "absorption_of_a_small_sphere_in_water_um2_per_um3": {"400 to 700 nm": 18, "700 to 1350 nm": 5.1}, "mean_interband_ε2_from_800_to_2500_nm": 30}, "structure": {"cell": {"a": 3.41, "b": 4.336, "c": 15.083}, "sites": [["Sc", "4i", 0, 0, 0.3226], ["Hf", "2b", 0, 0.5, 0.5], ["Pt", "2d", 0.5, 0, 0.5], ["Pt", "4i", 0, 0, 0.1407]], "relaxed_in": "r²SCAN", "starting_structure": "a calculated one from the Alexandria database"}, "ground_state": {"method": "r²SCAN", "program": "dft", "energy_above_hull_meV_per_atom": 9, "magnetic_order": "none"}, "notes_on_the_results": {"notes": ["The free electrons' plasma energy is 3.94 eV (5.2 along a, 3.7 along b and 2.3 along c). The plasmon is given for light polarised along a, where the crystal conducts best. That polarisation's ε₁ first rises through zero at 3.15 eV, but with an ε₂ of 8.4 that is too damped to count as a plasmon. The lowest zero that is sharp, or has little loss, is the plasmon at 12.44 eV.", "Up to 8 eV, the mean ε₂ of the transitions between bands has a local peak of 13 at 4.8 eV. For light polarised along a, the ε₂ of the transitions between bands is already over 1 at 0.3 eV, the lowest energy that is looked at, so no onset is given. A clear window, in which it stays under 1 just above the plasmon, is looked for only where the plasmon lies under 5 eV.", "At 633 nm, by axis, ε is −6.6 + 13i along a, 1.8 + 26i along b and 8.2 + 21i along c. Depending on the polarisation, it reflects 59% along a, 57% along b and 50% along c, a contrast of 9 points.", "Between 0.5 and 5 eV, a small sphere of it in water absorbs with its most prominent peak at 2.96 eV, where its cross-section for each volume is 28 μm² per μm³ and ε is −0.84 + 9.4i for the polarisation that absorbs most. By 5 eV that cross-section has risen further, to 36. The sphere's plasmon needs ε₁ near −3.5 and a small ε₂.", "From 0.40 eV to 2.52 eV, ε₁ is negative for one polarisation and positive for another, and that is the widest of several such stretches. But to count as hyperbolic it has to be larger in size than ε₂ in both, and no such range is 0.05 eV wide. Within that stretch it comes nearest at 0.66 eV, where ε is −53 + 47i along a, −12 + 52i along b and 21 + 34i along c.", "The remaining notes are on the crystal's structure and ground state.", "The crystal's relaxation began in space group Pmmn with 12 atoms in the primitive cell, and ended within 0.03 Å of the higher symmetry of space group Immm.", "Spin–orbit coupling takes the ground state's density of states at the Fermi level from 0.51 to 0.40 per eV per atom."]}, "run_times": {"this_property": ["r²SCAN single point with independent-particle optics (6 atoms, 560 k-points, 140-point k-mesh for the optics, 117 bands, k·p interpolation between the k-points): 1.8 min on 4 vCPUs (Intel Xeon)."]}}